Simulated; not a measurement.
{"conductor": "Ru2Al3 (Os2Al3 type)", "space_group": "I4/mmm (139)", "shape": "a free-standing (001) film with both faces ending in Al that, as cut, lies 1.26 Å above the next layer, of Ru", "atoms_in_the_bare_cut's_repeat": "Al3Ru2", "nominal_thickness_nm_at_r²SCAN's_lattice": 0.71, "series": ["The (001) films of Ru2Al3 (Os2Al3 type) with both faces ending in Al that, as cut, lies 1.26 Å above the next layer, of Ru", "Conductors' bare films of about 0.7 nm in thickness"], "about": "The ballistic conductance counts the channels that are open along the current, with the atoms at rest. It's the most that this perfect periodic structure could pass, with ideal contacts, and isn't a resistivity: a real line conducts far less once it's longer than a mean free path, and roughness can scatter its surface's states most.", "method": "Plane-wave PAW DFT in VASP, in r²SCAN, PBEsol, RPBE and PBEsol+SOC, at 450 eV, with the datasets Al and Ru_pv, about 15 Å of vacuum and no dipole correction. The structure is r²SCAN's, and in PBEsol and RPBE it's scaled evenly to that method's own bulk volume, without being relaxed again. PBEsol+SOC adds spin–orbit coupling to PBEsol's converged potential, without further self-consistency. The self-consistent run, which gives the work function, has a Gaussian smearing of 0.06 eV, and k-points that span 60 Å or more. In its fixed potential we took the bands and their slopes at 424 k-points in r²SCAN, on a mesh that is 3 times as fine near the Fermi level. Our own script then continued each level linearly across its cell of that mesh, found the chemical potential at 300 K, and averaged the number of open channels over the electrons' energies. The bulk's values are calculated likewise, along the same direction. The nominal thickness is that of a layer that holds the conductor's atoms at the bulk's mean volume for an atom. The excess energy is at 0 K, over as much of the bulk crystal as its atoms make. 1 fΩ m² is 10⁻¹⁵ Ω m², and one quantum is 77.5 µS.", "structure_found_by": "It's a flat cut through the crystal. It keeps r²SCAN's bulk lattice along its plane, in the shortest repeat. PBEsol relaxed all its atoms, both as cut and from a shaken start with no symmetry. The shaken one ended no lower, to within 4 meV, so r²SCAN then relaxed the other. Longer repeats and other packings weren't searched, so it needn't be the lowest form, and a real film might reconstruct or break up. r²SCAN's relaxation has 0.1 eV of smearing, and k-points that span 40 Å or more. With those it also tried a start with parallel moments and one with mixed signs. No moment of 0.1 μB stayed that lowers the cell by 3 meV, so the final runs start with no spin.", "tests": "Our sums gave free electrons' exact conductance within 1% in one, two and three dimensions, but they can miscount at a node or a small gap, usually upwards, unless the mesh there is very fine. Several metals' bulk conductances are within about 1% of those that a second code, our DFT code, gave by another method, and CoSi's and CuAl2's within 3%. A finer mesh moved most tested bulks' by at most about 1%. In seven films, of Cu, Ru, Mo, NiAl, MoP, CoSi and NbAs, a cutoff of 600 eV, 5 Å more vacuum, denser k-points or a finer mesh for the bands moved r²SCAN's conductance by at most 1.1%, its excess energy by 0.4% and its work function by 0.03 eV (0.7%). ", "lab_check": "The conductance hasn't been checked against measurements. The work functions missed our check, on 24 clean faces of ten elements, in films of 1.5 nm or more, against Derry, Kern and Worth's recommended values (as arXiv:1902.07811 quotes them). On average r²SCAN's were 0.28 eV (5.9%) off, PBEsol's 0.20 eV (4.2%) and RPBE's 0.41 eV (8.7%), mostly too low, where our mark was 5%. Their changes between faces were 38 to 43% off, against a mark of 35%, though about 89% had the right sign.", "results": {"r²SCAN": {"ballistic_conductance_along": {"[010]": {"in_quanta_of_2e2_over_h_per_nm_of_width": 4.56, "per_area_of_the_cross_section_per_fOhm_m2": 0.495, "the_bulk's_per_fOhm_m2": 0.488, "over_the_bulk's": 1.01, "quanta_with_the_chemical_potential_shifted_by_eV": {"-0.2": 5.69, "-0.1": 5.12, "+0.1": 4.33, "+0.2": 4.13}, "conductivity_over_the_bulk's_if_all_states_had_one_lifetime": 1.19}, "[110]": {"in_quanta_of_2e2_over_h_per_nm_of_width": 4.31, "per_area_of_the_cross_section_per_fOhm_m2": 0.468, "the_bulk's_per_fOhm_m2": 0.514, "over_the_bulk's": 0.911, "quanta_with_the_chemical_potential_shifted_by_eV": {"-0.2": 5.49, "-0.1": 4.88, "+0.1": 4.05, "+0.2": 3.83}, "conductivity_over_the_bulk's_if_all_states_had_one_lifetime": 1.19}}, "density_of_states_at_the_chemical_potential_per_eV_and_atom_of_the_conductor": 0.185, "the_bulk's_density_of_states": 0.234, "work_function_eV": 3.37, "excess_energy_eV_per_atom": 0.344, "excess_energy_per_nominal_surface_J_m2": 1.46}, "PBEsol": {"lengths_scaled_by": 0.9988, "ballistic_conductance_along": {"[010]": {"in_quanta_of_2e2_over_h_per_nm_of_width": 4.55, "per_area_of_the_cross_section_per_fOhm_m2": 0.494, "the_bulk's_per_fOhm_m2": 0.493, "over_the_bulk's": 1.0, "quanta_with_the_chemical_potential_shifted_by_eV": {"-0.2": 5.64, "-0.1": 4.91, "+0.1": 4.35, "+0.2": 4.13}, "conductivity_over_the_bulk's_if_all_states_had_one_lifetime": 1.18}, "[110]": {"in_quanta_of_2e2_over_h_per_nm_of_width": 4.24, "per_area_of_the_cross_section_per_fOhm_m2": 0.46, "the_bulk's_per_fOhm_m2": 0.518, "over_the_bulk's": 0.889, "quanta_with_the_chemical_potential_shifted_by_eV": {"-0.2": 5.39, "-0.1": 4.62, "+0.1": 4.02, "+0.2": 3.78}, "conductivity_over_the_bulk's_if_all_states_had_one_lifetime": 1.18}}, "density_of_states_at_the_chemical_potential_per_eV_and_atom_of_the_conductor": 0.18, "the_bulk's_density_of_states": 0.255, "work_function_eV": 3.4, "excess_energy_eV_per_atom": 0.356, "excess_energy_per_nominal_surface_J_m2": 1.51}, "RPBE": {"lengths_scaled_by": 1.0128, "ballistic_conductance_along": {"[010]": {"in_quanta_of_2e2_over_h_per_nm_of_width": 4.48, "per_area_of_the_cross_section_per_fOhm_m2": 0.48, "the_bulk's_per_fOhm_m2": 0.478, "over_the_bulk's": 1.01, "quanta_with_the_chemical_potential_shifted_by_eV": {"-0.2": 5.7, "-0.1": 4.94, "+0.1": 4.26, "+0.2": 4.04}, "conductivity_over_the_bulk's_if_all_states_had_one_lifetime": 1.18}, "[110]": {"in_quanta_of_2e2_over_h_per_nm_of_width": 4.17, "per_area_of_the_cross_section_per_fOhm_m2": 0.447, "the_bulk's_per_fOhm_m2": 0.501, "over_the_bulk's": 0.892, "quanta_with_the_chemical_potential_shifted_by_eV": {"-0.2": 5.46, "-0.1": 4.64, "+0.1": 3.94, "+0.2": 3.68}, "conductivity_over_the_bulk's_if_all_states_had_one_lifetime": 1.18}}, "density_of_states_at_the_chemical_potential_per_eV_and_atom_of_the_conductor": 0.192, "the_bulk's_density_of_states": 0.265, "work_function_eV": 3.29, "excess_energy_eV_per_atom": 0.304, "excess_energy_per_nominal_surface_J_m2": 1.26}, "PBEsol+SOC": {"lengths_scaled_by": 0.9988, "ballistic_conductance_along": {"[010]": {"in_quanta_of_2e2_over_h_per_nm_of_width": 4.55, "per_area_of_the_cross_section_per_fOhm_m2": 0.494, "the_bulk's_per_fOhm_m2": 0.491, "over_the_bulk's": 1.01, "quanta_with_the_chemical_potential_shifted_by_eV": {"-0.2": 5.61, "-0.1": 4.9, "+0.1": 4.34, "+0.2": 4.12}, "conductivity_over_the_bulk's_if_all_states_had_one_lifetime": 1.2}, "[110]": {"in_quanta_of_2e2_over_h_per_nm_of_width": 4.2, "per_area_of_the_cross_section_per_fOhm_m2": 0.456, "the_bulk's_per_fOhm_m2": 0.51, "over_the_bulk's": 0.893, "quanta_with_the_chemical_potential_shifted_by_eV": {"-0.2": 5.3, "-0.1": 4.58, "+0.1": 3.99, "+0.2": 3.74}, "conductivity_over_the_bulk's_if_all_states_had_one_lifetime": 1.2}}, "density_of_states_at_the_chemical_potential_per_eV_and_atom_of_the_conductor": 0.181, "the_bulk's_density_of_states": 0.257}}, "agreement_on_the_conductance_per_area": {"[010]": {"range_across_methods_as_percent_of_their_mean": 3, "it_is": "within 3% of the bulk's in at least one method"}, "[110]": {"range_across_methods_as_percent_of_their_mean": 5, "it_is": "below the bulk's in every method"}}, "inside_the_film": {"about": "In r²SCAN. The shares of the conductance along [010] weigh each state by its projections on the atoms' spheres, which favour d orbitals.", "layers": 5, "spacings_of_the_top_layers_in_the_bulk_and_here_A": [[1.26, 1.17], [1.51, 1.541], [1.51, 1.541]], "percent_of_the_conductance_by_layer_from_the_top": [["Al", 4.0], ["Ru", 45.0], ["Al", 2.1], ["Ru", 45.0], ["Al", 4.0]]}, "structure_in_r²SCAN": {"repeat_A": [[3.076, 0.0, 0.0], [0.0, 3.076, 0.0]], "currents'_directions": {"[010]": [1.0, 0.0, 0.0], "[110]": [0.707, -0.707, 0.0]}, "atoms_A": [["Al", 0.0, 0.0, 7.539], ["Ru", 1.538, 1.538, 8.709], ["Al", 0.0, 0.0, 10.25], ["Ru", 1.538, 1.538, 11.791], ["Al", 0.0, 0.0, 12.961]]}, "run_times": ["r²SCAN relaxation of a bulk crystal, in VASP, 2 runs (5 atoms): 352 to 888 s each on 16 vCPUs (Intel Xeon).", "r²SCAN bands of a bulk crystal, in VASP (5 atoms): 6,323 s on 32 vCPUs (AMD EPYC).", "PBEsol relaxation of a bulk crystal, in VASP, 2 runs (5 atoms): 86 to 304 s each on 16 vCPUs (AMD EPYC, Intel Xeon).", "PBEsol bands of a bulk crystal, in VASP (5 atoms): 2,374 s on 32 vCPUs (AMD EPYC).", "RPBE relaxation of a bulk crystal, in VASP, 2 runs (5 atoms): 254 to 398 s each on 16 vCPUs (AMD EPYC).", "RPBE bands of a bulk crystal, in VASP (5 atoms): 2,535 s on 32 vCPUs (AMD EPYC).", "PBEsol bands with spin–orbit coupling of a bulk crystal, in VASP (5 atoms): 25,404 s on 32 vCPUs (AMD EPYC).", "PBEsol relaxation of a film, in VASP, 2 runs (5 atoms): 28 to 90 s each on 16 vCPUs (AMD EPYC, Intel Xeon).", "r²SCAN relaxation of a film, in VASP (5 atoms): 109 s on 16 vCPUs (Intel Xeon).", "r²SCAN single point of a film, in VASP, 2 runs (5 atoms): 173 to 264 s each on 16 vCPUs (AMD EPYC).", "r²SCAN bands of a film, in VASP (5 atoms): 618 s on 16 vCPUs (AMD EPYC).", "r²SCAN single point of a bulk crystal, in VASP (5 atoms): 637 s on 16 vCPUs (AMD EPYC).", "PBEsol bands of a film, in VASP (5 atoms): 212 s on 16 vCPUs (AMD EPYC).", "PBEsol single point of a bulk crystal, in VASP (5 atoms): 157 s on 16 vCPUs (AMD EPYC).", "RPBE bands of a film, in VASP (5 atoms): 172 s on 16 vCPUs (Intel Xeon).", "RPBE single point of a bulk crystal, in VASP (5 atoms): 261 s on 16 vCPUs (Intel Xeon).", "PBEsol bands with spin–orbit coupling of a film, in VASP (5 atoms): 724 s on 16 vCPUs (AMD EPYC)."]}